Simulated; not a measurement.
{"material": "amorphous B₀.₆Dy₀.₄O₀.₉₁N₀.₃₉ on 4H-SiC", "family": "amorphous insulators on GaN and silicon carbide", "design": {"channel": "4H-SiC", "host": "B", "guest": "Dy", "share": 0.4, "nitrogen": 0.3}, "what": "one cell of amorphous B₀.₆Dy₀.₄O₀.₉₁N₀.₃₉", "formula": "Dy21B31N20O48", "method": "Quenched from the melt with the learned potential PET-MAD, which also gave the vibrations, and relaxed with its cell in r²SCAN (our DFT code). The gap with vibrations is from one snapshot, so its difference from the gap at rest is noisy. A gap is at Γ. It passes over one filled level for every 20 anions, and up to as many empty ones that are spread over fewer than ten atoms. The optical permittivity is from r²SCAN in VASP.", "check_against_measurements": {"summary": "Barriers for holes were compared with 18 photoemission values from three groups, mostly of simple oxides on GaN. A change of insulator within one group's values was 0.63 eV off, against 1.03 eV for predicting no change, but among the metal oxides alone it was hardly better than predicting no change. Barriers for electrons failed the same check (1.6 eV off, no better than no change), and oxynitrides, the interface's own dipole and the other properties are unchecked.", "properties": {"barrier for holes": {"bar": "missed, with an error in a change of 0.63 eV, where 0.5 was allowed and predicting no change gives 1.03", "least_change_taken_as_resolved": "0.65 eV"}}, "failed": {"barrier for electrons": "an error in a change of 1.63 eV, against a bar of 0.50 and 1.60 for predicting no change"}}, "known_limit": "Against 12 measured cases on GaN and SiC, ten of this method's conduction edges were within about 0.8 eV, as often high as low. MgO's was about 3 eV too low, and that of an oxide of Al and Ti 1.5 eV too high. So a change in the barrier for electrons between insulators was no better than predicting none. Where our DFT code holds a lanthanide's 4f shell in the core, it uses pslibrary's PAW files with an added f projector. That projector was set by agreement with VASP, so a repeat in VASP isn't wholly independent.", "caveats": ["The learned potential treated Dy as Y. DFT has Dy with its 4f shell in the core, so the edges leave out any 4f levels.", "By our own rule, a cell is partly crystallised if its cations' strongest Bragg peak is over half a perfect crystal's. Glassy ones have 0.15 to 0.4 of it, and some lie between.", "The hybrid's gaps of these glasses can miss those of real films by about 2 eV either way. Silica's is 9.9 eV against a measured 8.9 (Afanas'ev and Stesmans, 2000), and MgO's barriers on GaN are 2.3 eV for holes and 0.1 for electrons, against a measured 1.2 and 2.8 (Supardan and colleagues, 2019)."], "quench_ps": 14.1, "partly_crystallised": false, "density_g_cm3": 5.346, "optical_permittivity_zz": 3.466, "gap_ev": {"r2scan": 4.284, "hse06": 5.232, "dielectric_dependent_pbe0": 6.305, "dielectric_dependent_pbe0_with_vibrations": 6.056}, "cations": {"B": {"anions_around": 2.903, "median_bond_angstrom": 1.404}, "Dy": {"anions_around": 6.952, "median_bond_angstrom": 2.367}}, "largest_force_left_ev_angstrom": 0.04, "structure_from_learned_potential": {"lattice_angstrom": [[11.528, 0.0, 0.0], [0.0, 11.528, 0.0], [0.0, 0.0, 11.528]], "sites_fractional": [["O", 0.3009, 0.366, 0.3168], ["O", 0.3503, 0.9685, 0.1133], ["O", 0.6542, 0.8516, 0.9202], ["O", 0.7966, 0.0285, 0.8865], ["B", 0.9133, 0.2619, 0.4242], ["O", 0.7934, 0.6614, 0.1723], ["B", 0.0605, 0.1175, 0.0057], ["O", 0.9192, 0.9027, 0.4477], ["B", 0.6263, 0.5616, 0.374], ["N", 0.0191, 0.7913, 0.2912], ["O", 0.9298, 0.3546, 0.3496], ["O", 0.6948, 0.242, 0.9604], ["B", 0.526, 0.1519, 0.1629], ["N", 0.2936, 0.6339, 0.0722], ["B", 0.8373, 0.9283, 0.8347], ["O", 0.9795, 0.1436, 0.7217], ["B", 0.5722, 0.3516, 0.4645], ["B", 0.1003, 0.719, 0.3615], ["B", 0.37, 0.8956, 0.8717], ["B", 0.0803, 0.1049, 0.6666], ["Dy", 0.6184, 0.9897, 0.7737], ["Dy", 0.2348, 0.4913, 0.4361], ["Dy", 0.0229, 0.6755, 0.6678], ["B", 0.0041, 0.3357, 0.2577], ["O", 0.9455, 0.1579, 0.0095], ["B", 0.3389, 0.6829, 0.9669], ["Dy", 0.8063, 0.7853, 0.3377], ["O", 0.61, 0.6789, 0.0859], ["B", 0.353, 0.7167, 0.5656], ["O", 0.0716, 0.8453, 0.7088], ["O", 0.5761, 0.2634, 0.1376], ["B", 0.3483, 0.0536, 0.1956], ["N", 0.6285, 0.5401, 0.2534], ["N", 0.5614, 0.2791, 0.5701], ["Dy", 0.2263, 0.2695, 0.1697], ["O", 0.591, 0.0885, 0.0755], ["Dy", 0.9829, 0.5999, 0.1877], ["B", 0.3663, 0.3216, 0.9836], ["N", 0.3872, 0.7845, 0.9253], ["N", 0.6447, 0.6827, 0.4118], ["O", 0.0632, 0.0395, 0.5688], ["O", 0.0818, 0.6501, 0.8485], ["Dy", 0.4539, 0.7483, 0.3539], ["B", 0.6445, 0.2237, 0.6313], ["N", 0.3514, 0.4156, 0.064], ["O", 0.9859, 0.0225, 0.2325], ["O", 0.0528, 0.7142, 0.0418], ["N", 0.0316, 0.51, 0.5447], ["O", 0.8963, 0.8538, 0.9108], ["O", 0.3794, 0.5921, 0.2585], ["N", 0.0806, 0.9925, 0.0133], ["B", 0.3318, 0.5255, 0.0204], ["Dy", 0.8702, 0.0562, 0.5695], ["O", 0.0551, 0.4166, 0.1947], ["O", 0.656, 0.0244, 0.3634], ["O", 0.6612, 0.5975, 0.8281], ["O", 0.1483, 0.1963, 0.9963], ["O", 0.2924, 0.775, 0.2336], ["N", 0.5868, 0.4777, 0.4678], ["Dy", 0.2101, 0.9059, 0.5953], ["Dy", 0.5265, 0.8793, 0.0548], ["B", 0.3006, 0.1228, 0.6416], ["Dy", 0.4726, 0.4154, 0.2334], ["N", 0.7191, 0.1604, 0.6893], ["Dy", 0.7607, 0.7029, 0.9533], ["Dy", 0.2934, 0.1221, 0.8833], ["B", 0.4902, 0.8836, 0.601], ["O", 0.3967, 0.1491, 0.71], ["O", 0.2377, 0.0831, 0.2373], ["N", 0.4436, 0.119, 0.2429], ["O", 0.4514, 0.982, 0.8895], ["N", 0.8253, 0.6937, 0.7312], ["N", 0.6537, 0.6178, 0.6191], ["O", 0.3145, 0.0753, 0.5347], ["Dy", 0.1577, 0.9201, 0.1812], ["O", 0.5514, 0.8829, 0.2522], ["B", 0.5748, 0.526, 0.5848], ["B", 0.6497, 0.9507, 0.2738], ["B", 0.0283, 0.6357, 0.9535], ["B", 0.683, 0.6956, 0.5276], ["O", 0.754, 0.7898, 0.5526], ["N", 0.1908, 0.1466, 0.7027], ["O", 0.3713, 0.214, 0.0345], ["B", 0.0129, 0.8436, 0.4112], ["Dy", 0.4975, 0.1122, 0.4369], ["N", 0.8098, 0.9141, 0.713], ["B", 0.6728, 0.6249, 0.1719], ["O", 0.5266, 0.8292, 0.7029], ["B", 0.315, 0.6663, 0.1916], ["O", 0.2356, 0.3831, 0.5962], ["O", 0.7473, 0.9206, 0.2047], ["O", 0.3577, 0.6297, 0.485], ["B", 0.9413, 0.4654, 0.8943], ["Dy", 0.8797, 0.9883, 0.0651], ["O", 0.4925, 0.4973, 0.6641], ["B", 0.7993, 0.8001, 0.6688], ["O", 0.0396, 0.2208, 0.2401], ["N", 0.1081, 0.7822, 0.4722], ["Dy", 0.4764, 0.6619, 0.7745], ["O", 0.5452, 0.9861, 0.5815], ["O", 0.9136, 0.2669, 0.5385], ["Dy", 0.391, 0.3401, 0.6857], ["O", 0.553, 0.2939, 0.3655], ["B", 0.9772, 0.1244, 0.2821], ["O", 0.27, 0.9275, 0.8148], ["Dy", 0.0563, 0.3386, 0.654], ["O", 0.3558, 0.3249, 0.8663], ["B", 0.9596, 0.5477, 0.4638], ["N", 0.9478, 0.3878, 0.8124], ["B", 0.7178, 0.6289, 0.7279], ["B", 0.6314, 0.2047, 0.0448], ["O", 0.3589, 0.5721, 0.9068], ["O", 0.13, 0.6112, 0.3253], ["O", 0.9049, 0.1499, 0.3757], ["Dy", 0.8456, 0.2156, 0.8486], ["O", 0.3055, 0.705, 0.6722], ["N", 0.4018, 0.8302, 0.5278], ["N", 0.9385, 0.5503, 0.9772], ["O", 0.8944, 0.5997, 0.3901], ["Dy", 0.1033, 0.846, 0.8883]]}, "structure_after_r2scan": {"lattice_angstrom": [[10.978, 0.134, 0.307], [0.134, 11.72, 0.196], [0.307, 0.196, 11.591]], "sites_fractional": [["O", 0.3002, 0.3602, 0.315], ["O", 0.3475, 0.9851, 0.1202], ["O", 0.6415, 0.8506, 0.9229], ["O", 0.7842, 0.0327, 0.8785], ["B", 0.905, 0.2624, 0.4303], ["O", 0.7913, 0.6632, 0.1692], ["B", 0.0505, 0.125, 0.0045], ["O", 0.9343, 0.9153, 0.4578], ["B", 0.6383, 0.5627, 0.3865], ["N", 0.0251, 0.8054, 0.2926], ["O", 0.9082, 0.3557, 0.354], ["O", 0.6648, 0.253, 0.9384], ["B", 0.5333, 0.1511, 0.167], ["N", 0.2758, 0.6189, 0.0741], ["B", 0.8275, 0.9314, 0.832], ["O", 0.9929, 0.1537, 0.7285], ["B", 0.583, 0.353, 0.464], ["B", 0.1108, 0.7277, 0.3539], ["B", 0.3529, 0.8902, 0.8637], ["B", 0.103, 0.1206, 0.6728], ["Dy", 0.6016, 0.9911, 0.7682], ["Dy", 0.2363, 0.4943, 0.4263], ["Dy", 0.0605, 0.6689, 0.6689], ["B", 0.9877, 0.3397, 0.2599], ["O", 0.9279, 0.1614, 0.003], ["B", 0.3124, 0.6741, 0.9644], ["Dy", 0.8127, 0.8078, 0.3496], ["O", 0.5957, 0.6806, 0.0959], ["B", 0.3537, 0.7093, 0.5571], ["O", 0.066, 0.8427, 0.7021], ["O", 0.5815, 0.2626, 0.139], ["B", 0.3454, 0.0605, 0.208], ["N", 0.6199, 0.5518, 0.2674], ["N", 0.5622, 0.274, 0.5648], ["Dy", 0.2212, 0.271, 0.1736], ["O", 0.6021, 0.0926, 0.0765], ["Dy", 0.9839, 0.6041, 0.1868], ["B", 0.3702, 0.3156, 0.9824], ["N", 0.3451, 0.7812, 0.9231], ["N", 0.6578, 0.6806, 0.4214], ["O", 0.0905, 0.0514, 0.5814], ["O", 0.0978, 0.6534, 0.8518], ["Dy", 0.4657, 0.7268, 0.3412], ["B", 0.6468, 0.2195, 0.6278], ["N", 0.3566, 0.4085, 0.0605], ["O", 0.9609, 0.033, 0.226], ["O", 0.0386, 0.7204, 0.0362], ["N", 0.0299, 0.5167, 0.5392], ["O", 0.8898, 0.8606, 0.9103], ["O", 0.3682, 0.5822, 0.258], ["N", 0.0808, 0.0017, 0.0038], ["B", 0.3258, 0.5171, 0.0196], ["Dy", 0.8886, 0.056, 0.5827], ["O", 0.0516, 0.4204, 0.2027], ["O", 0.6632, 0.9972, 0.3534], ["O", 0.6557, 0.6001, 0.8378], ["O", 0.1397, 0.2039, 0.0056], ["O", 0.3116, 0.7726, 0.2053], ["N", 0.6064, 0.4737, 0.4789], ["Dy", 0.2219, 0.9041, 0.5938], ["Dy", 0.4963, 0.8599, 0.0573], ["B", 0.3285, 0.1173, 0.6537], ["Dy", 0.4771, 0.4137, 0.2304], ["N", 0.7238, 0.1556, 0.6844], ["Dy", 0.7584, 0.7071, 0.9562], ["Dy", 0.2889, 0.1199, 0.8945], ["B", 0.4991, 0.8708, 0.5961], ["O", 0.426, 0.131, 0.7237], ["O", 0.2261, 0.0876, 0.2503], ["N", 0.4448, 0.1207, 0.2511], ["O", 0.4333, 0.9691, 0.8985], ["N", 0.831, 0.695, 0.7412], ["N", 0.6637, 0.6112, 0.6278], ["O", 0.3408, 0.0696, 0.5481], ["Dy", 0.1532, 0.9335, 0.1747], ["O", 0.5361, 0.8814, 0.2454], ["B", 0.5886, 0.5171, 0.5955], ["B", 0.6427, 0.9356, 0.2604], ["B", 0.0306, 0.637, 0.9537], ["B", 0.6948, 0.6912, 0.5351], ["O", 0.7653, 0.7843, 0.5577], ["N", 0.2147, 0.1682, 0.7044], ["O", 0.3753, 0.2093, 0.0356], ["B", 0.0282, 0.8526, 0.4129], ["Dy", 0.5145, 0.1071, 0.4371], ["N", 0.8062, 0.9122, 0.713], ["B", 0.6684, 0.6311, 0.1795], ["O", 0.5154, 0.8262, 0.7083], ["B", 0.3104, 0.6578, 0.1847], ["O", 0.2393, 0.4002, 0.5961], ["O", 0.7441, 0.9016, 0.1898], ["O", 0.3618, 0.6225, 0.4816], ["B", 0.9445, 0.4666, 0.8964], ["Dy", 0.861, 0.9914, 0.0553], ["O", 0.4982, 0.4863, 0.6748], ["B", 0.8064, 0.7981, 0.6737], ["O", 0.0179, 0.2266, 0.2328], ["N", 0.1288, 0.7861, 0.4624], ["Dy", 0.4706, 0.6528, 0.7691], ["O", 0.5608, 0.9695, 0.5736], ["O", 0.9225, 0.2659, 0.5416], ["Dy", 0.388, 0.3306, 0.687], ["O", 0.5682, 0.3026, 0.3635], ["B", 0.9554, 0.1302, 0.2797], ["O", 0.2654, 0.9323, 0.7916], ["Dy", 0.0556, 0.3473, 0.6515], ["O", 0.3524, 0.3183, 0.8674], ["B", 0.9574, 0.5582, 0.4602], ["N", 0.9425, 0.3945, 0.8125], ["B", 0.7234, 0.6273, 0.7373], ["B", 0.6241, 0.209, 0.036], ["O", 0.3482, 0.5685, 0.9049], ["O", 0.1356, 0.6215, 0.3162], ["O", 0.8924, 0.1523, 0.3858], ["Dy", 0.8361, 0.2206, 0.8423], ["O", 0.2858, 0.7003, 0.6606], ["N", 0.4174, 0.8146, 0.5221], ["N", 0.9457, 0.547, 0.9793], ["O", 0.8965, 0.6095, 0.382], ["Dy", 0.0976, 0.8488, 0.8823]]}, "run_times": ["r²SCAN and HSE06 on the channel's crystal in our DFT code (8 atoms): 8 s on 16 vCPUs (Intel Xeon).", "melt, quench and vibrations of the glass with PET-MAD, 6 runs (120 atoms): 1,393 to 1,706 s each on 4 vCPUs (Intel Xeon).", "r²SCAN relaxation of the glass in our DFT code, 6 runs (120 atoms): 277 to 941 s each on 16 vCPUs (Intel Xeon).", "levels of the glass in our DFT code, once with HSE06 and twice with dielectric-dependent PBE0, 6 runs (120 atoms): 308 to 363 s each on 16 vCPUs (Intel Xeon).", "melt and quench of the insulator on the channel with PET-MAD, 10 runs (294 atoms): 1,207 to 2,501 s each on 16 vCPUs (AMD EPYC).", "r²SCAN relaxation of the stack in our DFT code, 10 runs (390 atoms): 227 to 602 s each on 16 vCPUs (Intel Xeon)."]}